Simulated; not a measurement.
{"formula": "CaAlSi", "space_group": "I4_1md", "property": "plasma frequency and Fermi velocity", "method": {"name": "r²SCAN", "program": "The DFT code and BoltzTraP2 26.3.1", "known_error": "In our tests on 28 metals, its plasma frequencies missed the measured ones by 13% in the median and were mostly too high, most of all in the magnets Fe and FeSn, at 1.7 and 2.6 times the measured."}, "notes": ["BoltzTraP2 interpolated the bands from 161 irreducible k-points. The sums over the Fermi surface are at 300 K, without spin–orbit coupling. The plasma frequency is Drude's, unscreened. All electrons are taken to have one mean free path λ, which isn't calculated. Correlations that make electrons heavier are left out."], "structure": {"cell": {"a": 4.247, "c": 14.644}, "sites": [["Ca", "4a", 0, 0, 0], ["Al", "4a", 0, 0, 0.4174], ["Si", "4a", 0, 0, 0.5831]], "relaxed_in": "r²SCAN", "starting_structure": "a calculated one from the Alexandria database"}, "values": {"plasma_frequency_eV": 4.01, "rms_fermi_velocity_1e5_m_per_s": 6.23, "resistivity_times_mean_free_path_1e-16_ohm_m2": 19.7, "lowest_plasma_frequency_eV": 3.6, "highest_plasma_frequency_eV": 4.2, "resistivity_times_mean_free_path_along_best_axis_1e-16_ohm_m2": 18.5, "resistivity_times_mean_free_path_along_worst_axis_1e-16_ohm_m2": 22.8}, "ground_state": {"method": "r²SCAN", "program": "dft", "energy_above_hull_meV_per_atom": 12, "magnetic_order": "none"}, "notes_on_the_results": {"notes": ["The plasma frequency is 4.20 eV in the ab plane and 3.60 along c, with a root mean square of 4.01. On their own k-mesh, these sums have 0.35 states per eV and atom at the Fermi level.", "The resistivity times λ is 18.5 × 10⁻¹⁶ Ω m² in the ab plane and 22.8 along c, with a harmonic mean of 19.7.", "The remaining notes are on the crystal's structure and ground state.", "The crystal lies 12 meV per atom above another structure of this formula, one from the Materials Project in space group P-6m2."]}, "run_times": {"this_property": ["r²SCAN single point with band energies, 2 runs (6 atoms, 400 k-points): 17 s (bands at 65 k-points) and 25 s (bands at 161 k-points) on 4 vCPUs (Intel Xeon).", "r²SCAN single point with band energies (6 atoms, 400 k-points, bands at 320 k-points): 6 s on 16 vCPUs (Intel Xeon).", "BoltzTraP2, band interpolation and Boltzmann transport, 2 runs (6 atoms, 3 bands): 4 s (65 irreducible k-points) and 4 s (161 irreducible k-points) on 4 vCPUs (AMD EPYC).", "Together these used 4.9 vCPU-minutes."]}}